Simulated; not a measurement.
{"title": "Diffusion of Mg through NbSi₂, by Si vacancies", "series": ["Guests in NbSi₂, on the Si site", "Mg in silicides, on a non-metal's site"], "method": "Plane-wave PAW DFT in our DFT code, in a neutral periodic cell of the ideal crystal, of fixed size, at 0 K, with no zero-point energy or spin–orbit coupling. The learned potential PET-OMat-S 1.0 proposed starting structures, and gives none of the values. r²SCAN relaxed them with quicker settings: a 2×2×2 k-mesh, a smearing of 0.2 eV, coarser grids, larger cores for a host's late metals, and plane waves that fade out around 390 eV. r²SCAN's energies are single points at those structures, on a 5×5×5 mesh (interpolated from a coarser one) with that cutoff at 390 eV and a search for lower electronic and magnetic states, and are extrapolated from a smearing of 0.1 eV to none. PBEsol, RPBE and optB86b-vdW gave single points on the coarse mesh, with spin only where r²SCAN has moments and with those structures stretched to each one's own lattice, and take r²SCAN's correction for the mesh.", "search": "The potential found 27 forms and tried 80 paths between them. r²SCAN then made 18 relaxations, screened the saddles that could matter by single points, and made 8 climbing-image elastic bands, from bent starts. No saddle's vibrations were calculated. The search allows one vacancy, within 5.5 Å of the guest, and at most one host atom on a wrong site, so it leaves out clusters of vacancies. This is diffusion through the perfect lattice, while in a real film grain boundaries are often much faster.", "definitions": "The migration barrier is the highest saddle of the lowest path found on which the guest can travel without end, over the defect's lowest form. The pair has to travel as a whole, so the vacancy must also get round the guest, or leave it and come back. A binding energy is positive where the two attract. The activation energies are the highest saddle over the lone guest on its site, with and without the cost of making the vacancy, and hold at low temperature while few guests are paired. But where a vacancy costs less than the binding energy, most guests on these sites are paired in equilibrium, so the one with equilibrium vacancies counts from the pair, and equals the migration barrier. Clusters aren't allowed for. A guest that prefers another sort of site has to pay that difference too. A removed host atom goes to a reservoir at either of two limits. Each is where the host meets that pure element (body-centred cubic Nb; diamond-cubic Si) or, if that comes first, where the other element's vacancies cost nothing. Each method has its own limits, which are named as in r²SCAN. These are outer bounds, which ignore antisites, the host's other compounds and any that the guest would form. A relaxation volume is by how much the defect would swell the crystal at a fixed shape (which the bulk modulus also assumes), and directions are on the conventional cell's three axes.", "known_errors": "Against measurements, the main method's activation energies with equilibrium vacancies, taken at a pure element's chemical potential or midway between the two and not at these records' narrower limits, were 51% off on average (2.25 eV, and at worst 101% too high, for Mo in MoSi₂) for 10 cases in TiC, ZrC, NbC, NiAl, MoSi₂, TiSi₂, CoSi₂ and TiN, and 9 were too high. That misses our mark for the values. The other functionals erred alike. The cell's size and the search's limits explain a part. The rest, which wasn't tested, is probably that real samples are off stoichiometry, and diffuse by clusters of defects or along boundaries. So diffusion in a real film may be many decades faster. The barrier wasn't checked apart from the other terms. In tests, a final mesh 1.6 times as dense moved 9 barriers by 0.01 eV on average (0.4% of their size, and 0.03 eV at most), and 21 vacancies' formation energies by 0.03 eV on average (1.4% of their size, and 0.13 eV at most). Cells of twice the size moved 14 barriers by 0.09 eV on average (3.0% of their size, and 0.39 eV at most), and 12 vacancies' formation energies by 0.07 eV on average (2.3% of their size, and 0.29 eV at most). VASP in our DFT code's place moved 7 barriers by 0.01 eV on average (0.3% of their size, and 0.02 eV at most), and 4 vacancies' formation energies by 0.01 eV on average (0.3% of their size, and 0.02 eV at most). The search can miss a lower path or form. Of 53 routes that a test searched again, twice as hard and with other potentials, 4 ended with a saddle or a resting form over 0.1 eV lower, and 2 with one that much higher, by up to 23% of the barrier. Binding energies are less sure in proportion. The denser mesh moved 7 of them by 0.03 eV on average (9% of their size, and 0.06 eV at most), and the larger cells moved 10 by 0.04 eV (10%, and 0.14 eV at most).", "host": {"name": "NbSi₂", "structure": "CrSi₂ type", "space_group": "P6_222 (180)", "r²SCAN lattice constants, Å": [4.795, 4.795, 6.582], "r²SCAN bulk modulus, GPa": 185, "supercell": "162 sites, at least 13.16 Å from their images", "formation energy, eV per atom": {"r²SCAN": -0.54, "PBEsol": -0.66, "RPBE": -0.53, "optB86b-vdW": -0.53}, "r²SCAN mean Bader charges, e": {"Nb": 0.9, "Si": -0.45}, "r²SCAN chemical potentials, in eV from the pure elements'": {"Nb-rich": {"Nb": 0.0, "Si": -0.8}, "Si-rich": {"Nb": -1.61, "Si": 0.0}}}, "values": {"migration barrier, eV": {"r²SCAN": 0.98, "PBEsol": 0.95, "RPBE": 0.89, "optB86b-vdW": 0.87}, "vacancy's formation energy, eV": {"against pure Si": {"r²SCAN": 2.43, "PBEsol": 2.77, "RPBE": 2.29, "optB86b-vdW": 2.43}, "Nb-rich": {"r²SCAN": 1.63, "PBEsol": 1.78, "RPBE": 1.5, "optB86b-vdW": 1.63}, "Si-rich": {"r²SCAN": 2.43, "PBEsol": 2.77, "RPBE": 2.29, "optB86b-vdW": 2.43}}, "activation energy with equilibrium vacancies, eV": {"Nb-rich": {"r²SCAN": 2.45, "PBEsol": 2.57, "RPBE": 2.24, "optB86b-vdW": 2.37}, "Si-rich": {"r²SCAN": 3.25, "PBEsol": 3.56, "RPBE": 3.03, "optB86b-vdW": 3.17}}, "binding energy of the lowest pair, eV": {"r²SCAN": 0.16, "PBEsol": 0.16, "RPBE": 0.15, "optB86b-vdW": 0.13}, "activation energy at a fixed concentration of vacancies, eV": {"r²SCAN": 0.82, "PBEsol": 0.79, "RPBE": 0.74, "optB86b-vdW": 0.73}, "r²SCAN binding energy of a pair 5.43 Å apart, partly with the quicker settings, eV": -0.02, "the path's highest hop that moves the guest": {"in which": "the guest moves 2.12 Å", "its top over the lowest pair, eV": {"r²SCAN": 0.42, "PBEsol": 0.37, "RPBE": 0.37, "optB86b-vdW": 0.38}}, "directions": "That barrier is for travel along [0 0 1] or any equivalent. A vacancy that goes further than 5.5 Å from the guest wasn't tried, and might open more directions at that barrier.", "migration barrier in all three dimensions (an upper bound), eV": {"r²SCAN": 1.46, "PBEsol": 1.33, "RPBE": 1.3, "optB86b-vdW": 1.29}, "agreement": "r²SCAN, PBEsol, RPBE and optB86b-vdW put the migration barrier from 0.87 to 0.98 eV, a spread of 11% of r²SCAN's value."}, "rates": {"about": "Each is log₁₀ of a rate in s⁻¹, as ν exp(−E/kT) with that functional's energy. ν is 5.3 THz, the frequency in a sine-shaped well of the limiting hop's r²SCAN height, length and mass. That leaves out the entropy and the number of equivalent hops, which can add two or more decades, and an error of 0.1 eV is 0.75 decades at 400 °C.", "one pair's passages over the highest saddle": {"100 °C": {"r²SCAN": -0.5, "PBEsol": -0.1, "RPBE": 0.7, "optB86b-vdW": 1.0}, "400 °C": {"r²SCAN": 5.4, "PBEsol": 5.6, "RPBE": 6.0, "optB86b-vdW": 6.2}, "800 °C": {"r²SCAN": 8.1, "PBEsol": 8.3, "RPBE": 8.5, "optB86b-vdW": 8.6}}}, "the lowest form, in r²SCAN": {"form": "The guest is on a site of Si, 0.21 Å from its centre. Empty site: Si (2.4 Å from the guest).", "guest's nearest atoms' distances, Å": {"Si": [2.56, 2.56, 2.88, 2.88, 2.97, 2.97], "Nb": [2.77, 2.77, 2.77, 2.77, 3.1]}, "guest's Bader charge, e": 1.56, "guest's Bader volume, Å³": 5.3, "guest's moment, μB": 0.0, "relaxation volume, Å³": 5.0, "atoms around the guest (x y z from it, Å)": "Si 0.18 -1.28 -2.21; Si -1.02 0.79 2.21; Nb -2.25 1.61 0.01; Nb 0.27 -2.75 -0.01; Nb 0.23 1.56 -2.28; Nb 1.47 -0.57 2.28; Si 2.62 -1.19 0.01; Si 0.28 2.87 -0.01; Si -0.96 -1.85 2.11; Si -2.09 0.09 -2.10; Nb 2.69 1.55 0.00; Si 2.63 0.11 -2.17; Si 1.41 2.23 2.17"}, "the highest saddle, in r²SCAN": {"on a hop in which": "an atom of Si moves 2.45 Å", "that atom's nearest atoms' distances, Å": {"Nb": [2.47, 2.49, 3.2], "Si": [2.59, 2.65, 2.82], "Mg": [2.75]}, "guest's nearest atoms' distances, Å": {"Si": [2.58, 2.62, 2.75, 2.8, 2.8, 3.07, 3.29, 3.3], "Nb": [2.72, 2.74, 2.82, 2.83, 2.95]}, "guest's Bader charge, e": 1.55, "guest's Bader volume, Å³": 5.1, "guest's moment, μB": 0.0, "relaxation volume, Å³": 6.7, "atoms around the guest (x y z from it, Å)": "Si -1.14 0.69 2.21; Si -0.01 -1.35 -2.24; Nb 1.33 -0.68 2.27; Nb 0.08 1.48 -2.31; Si -2.46 -0.72 -0.99; Si 0.14 2.79 -0.03; Si 2.49 -1.29 0.00; Nb -2.37 1.53 0.06; Nb 0.10 -2.83 -0.03; Nb 2.56 1.46 -0.01; Si -1.10 -1.95 2.10; Si 1.27 2.14 2.15; Si 2.47 0.02 -2.18"}, "path": {"about": "Energies here are r²SCAN's with the quicker settings, over form A, which is the lowest with the final ones. These hops can be repeated without end, and each round advances the guest by 2.19 Å along [0 0 1] on average.", "forms": {"A": {"energy, eV": 0.0, "form": "The guest is on a site of Si, 0.21 Å from its centre. Empty site: Si (2.4 Å from the guest)."}, "B": {"energy, eV": 0.33, "form": "The guest is on a site of Si, 0.03 Å from its centre. Empty site: Si (3.2 Å from the guest)."}, "C": {"energy, eV": 0.05, "form": "The guest is on a site of Si, 0.23 Å from its centre. Empty site: Si (2.3 Å from the guest)."}}, "hops": [{"from": "A", "to": "B", "in which": "an atom of Si moves 2.45 Å", "top, eV": 0.97}, {"from": "B", "to": "C", "in which": "an atom of Si moves 2.55 Å", "top, eV": 0.78}, {"from": "C", "to": "C", "in which": "the guest moves 2.12 Å", "top, eV": 0.43}, {"from": "C", "to": "B", "in which": "an atom of Si moves 2.55 Å", "top, eV": 0.78}, {"from": "B", "to": "A", "in which": "an atom of Si moves 2.45 Å", "top, eV": 0.97}]}, "run_times": ["r²SCAN relaxation of the perfect supercell, in our DFT code (162 atoms): 75 s on 16 vCPUs (AMD EPYC).", "r²SCAN single points at the full cutoff, on the fine mesh with a search for lower electronic states, and on the coarse mesh, in our DFT code, 11 runs (161 to 162 atoms): 32 to 45 s each on one H100.", "single points in PBEsol, RPBE, optB86b-vdW, in our DFT code, 4 runs (161 to 162 atoms): 14 to 44 s each on one H100.", "relaxations of a reference crystal or molecule in each functional, in our DFT code, 8 runs (1 to 9 atoms): 5 to 38 s each on 8 vCPUs (AMD EPYC).", "a search for forms and paths with the learned potential PET-OMat-S 1.0, which only proposes structures (161 atoms): 633 s on 8 vCPUs (AMD EPYC).", "a stretch of the search for the lowest path, which is many r²SCAN relaxations and elastic bands, in our DFT code (161 atoms): 184 s on one H100.", "a search for single sites' forms with the learned potential PET-OMat-S 1.0, which only proposes structures, 2 runs (161 to 162 atoms): 88 to 357 s each on 4 vCPUs (AMD EPYC).", "r²SCAN relaxations of one site, in our DFT code, 2 runs (161 to 162 atoms): 146 to 742 s each on 8 vCPUs (AMD EPYC, Intel Xeon 6975P-C)."]}